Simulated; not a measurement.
{"formula": "Ra6ThO8", "space_group": "Fm-3m", "property": "spin–orbit splittings at the band edges", "method": {"name": "r²SCAN with spin–orbit coupling", "program": "dft", "known_error": "In our tests on 11 semiconductors with no atom heavier than tellurium, r²SCAN's split-off energies were typically 5% under the measured ones (in Carrier and Wei, arXiv:cond-mat/0403409), while its gaps are usually too narrow, and its spin splittings have had only one test against measurement (Sakano et al., arXiv:1205.3005)."}, "notes": ["The bands, and so the gap, were made self-consistent with spin–orbit coupling, with no atom moved.", "The crystal has an inversion, which with time reversal keeps every level twofold, so no band's spins are split.", "The remaining notes are on the crystal's structure and ground state.", "Nearly all the compounds of Ra from which the hull is built are copies of like elements' compounds, so a missing competing phase is likelier than usual.", "The gap in r²SCAN is typically 20 to 30% too narrow, by our tests.", "With spin–orbit coupling a gap in r²SCAN is usually too narrow, so it needn't be nearer the real one than the gap without."], "values": {"r²SCAN_gap_without_the_coupling_eV": 2.71, "r²SCAN_gap_with_the_coupling_eV": 2.55, "valence_top_at": "Γ", "conduction_bottom_at": "Γ", "valence_split_off_energy_eV": 0.015, "valence_spin_splitting_meV": 0, "valence_spin_splitting_coefficient_α_eV_Å": 0, "conduction_spin_splitting_meV": 0, "conduction_spin_splitting_coefficient_α_eV_Å": 0}, "structure": {"cell": {"a": 11.296}, "sites": [["Ra", "24d", 0, 0.25, 0.25], ["Th", "4a", 0, 0, 0], ["O", "8c", 0.25, 0.25, 0.25], ["O", "24e", 0.2079, 0, 0]], "relaxed_in": "r²SCAN", "starting_structure": "a guess, made by putting other elements into another crystal's structure, with its cell estimated from like compounds, by learned potentials and a fit to DFT's volumes"}, "ground_state": {"method": "r²SCAN", "program": "dft", "energy_above_hull_meV_per_atom": 25, "magnetic_order": "none"}, "notes_on_the_results": {"notes": ["Without the coupling, the valence edge at Γ is a threefold level. With it, the edge there is fourfold, counting spins, and a twofold level lies 15 meV lower, which is the split-off energy.", "Without the coupling, the conduction edge isn't a threefold level that lies clear of the other bands, so it gets no split-off energy."]}, "run_times": {"this_property": ["r²SCAN+SOC single point with band energies (15 atoms, 3×3×3 k-mesh, with a search for the band edges over many further k-points): 2.1 min on 16 vCPUs (Intel Xeon)."]}}